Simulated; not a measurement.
{"material": "amorphous LaAlO₃", "defect": "N in place of O", "method": "These results are calculated by density functional theory, in the hybrid HSE06 unless a key names another functional. The film is modelled by 6 periodic cells, with no surface, which were chosen from 8 for a low energy and a wide gap. First the learned potential PET-MAD-S 1.6 quenched them from the melt at about 60 K/ps, with springs to keep hot anions from pairing. r²SCAN then aged each by keeping whichever of over 100 local disturbances lowered it, and r²SCAN+rVV10 relaxed it to zero stress. Plain r²SCAN then relaxed its atoms once more. Each site is a random O atom of a cell. The film only relaxes about the defect, and isn't melted or annealed with it, so an impurity that was there during growth may be bonded otherwise. Our plane-wave PAW DFT code relaxed each charge at fixed volume and spin, first in r²SCAN (500 eV) from distorted starts and from the neighbouring charges' structures, and then in HSE06 (450 eV) from the best of those, at the k-point (¼, ¼, ¼), with Γ too for the band edges. Spin–orbit coupling and zero-point motion are left out. Charged cells have Kumagai and Oba's correction, and vertical levels that of Gake et al., both in our own code, with the film's dielectric constants from perturbation theory in r²SCAN, at Γ in one to three of its cells.", "known_error": "In our tests, mostly on vacancies, H and main-group guests in oxides and nitrides, a site's thermodynamic level in HSE06 moved by 0.05 eV in VASP at the same structures (root mean square), by 0.2 in a cell four times as large, and by 0.2 with 60% more starts, which moved a mean of six sites by 0.1. Most hardly moved, and a few by 1 eV or more. Those starts moved HSE06's vertical levels by 0.4 eV, and formation energies in both HSE06 and r²SCAN by 0.2, apart from two sites in Si₃N₄. Where we compared them, HSE06's gaps of such cells lay from about 1.5 eV under measured ones (SiO₂ and AlN) to about 1 over (Nb₂O₅), so whether a level near an edge is in a real film's gap isn't settled.", "check_against_measurements": "In HSE06, eleven vertical levels in amorphous oxides were 0.9 eV from measured absorption, photoemission and detrapping energies (root mean square), which misses our bar of 0.6, though an absorption also has the attraction that these leave out. The error in a change was 1.2 eV, against 2.1 for predicting none. HSE06's thermodynamic levels in two silicate glasses failed against redox potentials in melts: under 80% of pairs were in order, and changes were worse than predicting none. A melt compensates each charge and these cells don't, and the errors follow the defect's charge, by about 1 eV for each unit.", "definitions": "A level is the Fermi level at which two relaxed charges are equal in energy, whatever barrier lies between them. A vertical level keeps the atoms of its first charge, and has no attraction between electron and hole. Each method's edges are its own highest filled and lowest empty levels of the same cell with nothing added. They can be tail states, and they and the film's own traps can lie on the miscoordinated atoms that a fast quench leaves. U is the level at which a charge gains an electron less that at which it loses one. It is given only at sites where every carrier is on or beside the defect, so its mean needn't be the difference of the mean levels. A carrier counts as spread if under about half of it lies in a sphere of 15 atoms' volume. So small a cell can't hold a shallow, hydrogen-like state. A state with no unpaired electron is spin-restricted. Each method has its own state of each charge, which is the lowest that it found, except that one with a spread carrier has to be 0.7 eV lower to count, and one with a carrier trapped elsewhere 0.5 eV. Charges that weren't tried can be lower, as the film itself can trap further carriers. A bond is any contact within 0.45 Å of the covalent radii's sum that no third atom bridges at over 80°. Formation energies have the Fermi level at the method's own valence edge, and exchange atoms with N₂ molecules and O₂ molecules. They leave out what the glass itself gained, where undoing the defect shows a gain.", "charges_tried": ["+1", "0", "−1"], "sites": 6, "levels": [{"charges": "+1/0", "above_valence_edge_in_hse06_ev": {"mean": 1.93, "standard_deviation": 0.56, "sites": 6}, "below_conduction_edge_in_hse06_ev": {"mean": 3.34, "standard_deviation": 0.55, "sites": 6}, "above_valence_edge_by_site_in_hse06_ev": [1.6, 2.31, 2.47, 1.68, 2.44, 1.08], "above_valence_edge_in_r2scan_ev": {"mean": 1.05, "standard_deviation": 0.49, "sites": 6}}, {"charges": "0/−1", "above_valence_edge_in_hse06_ev": {"mean": 1.98, "standard_deviation": 0.17, "sites": 6}, "below_conduction_edge_in_hse06_ev": {"mean": 3.29, "standard_deviation": 0.17, "sites": 6}, "above_valence_edge_by_site_in_hse06_ev": [1.89, 1.9, 2.14, 2.0, 1.75, 2.21], "above_valence_edge_in_r2scan_ev": {"mean": 1.24, "standard_deviation": 0.14, "sites": 6}}, {"charges": "+1/−1", "above_valence_edge_in_hse06_ev": {"mean": 1.96, "standard_deviation": 0.25, "sites": 6}, "below_conduction_edge_in_hse06_ev": {"mean": 3.31, "standard_deviation": 0.24, "sites": 6}, "above_valence_edge_by_site_in_hse06_ev": [1.74, 2.11, 2.3, 1.84, 2.1, 1.64], "above_valence_edge_in_r2scan_ev": {"mean": 1.14, "standard_deviation": 0.22, "sites": 6}}], "vertical_levels": [{"from_charge": "+1", "to_charge": "0", "above_valence_edge_in_hse06_ev": {"mean": 3.98, "standard_deviation": 2.03, "sites": 2}, "below_conduction_edge_in_hse06_ev": {"mean": 1.23, "standard_deviation": 2.02, "sites": 2}, "above_valence_edge_by_site_in_hse06_ev": [5.42, null, null, null, null, 2.54], "notes_on_hse06": ["At 1 of the 6 sites it lies within the conduction band.", "At 4 of the 6 sites there is no value, as a carrier lay away from the defect, the orbital nearest the gap wasn't the defect's, the changed state wasn't found on it, or a calculation failed. The mean leaves such sites out."]}, {"from_charge": "0", "to_charge": "+1", "above_valence_edge_in_hse06_ev": {"mean": -0.06, "standard_deviation": 0.18, "sites": 3}, "below_conduction_edge_in_hse06_ev": {"mean": 5.31, "standard_deviation": 0.12, "sites": 3}, "above_valence_edge_by_site_in_hse06_ev": [-0.2, null, 0.14, null, null, -0.12], "notes_on_hse06": ["At 2 of the 6 sites it lies within the valence band.", "At 3 of the 6 sites there is no value, as a carrier lay away from the defect, the orbital nearest the gap wasn't the defect's, the changed state wasn't found on it, or a calculation failed. The mean leaves such sites out."]}, {"from_charge": "0", "to_charge": "−1", "above_valence_edge_in_hse06_ev": {"mean": 3.37, "standard_deviation": 0.3, "sites": 6}, "below_conduction_edge_in_hse06_ev": {"mean": 1.89, "standard_deviation": 0.27, "sites": 6}, "above_valence_edge_by_site_in_hse06_ev": [3.19, 3.23, 3.3, 3.85, 3.04, 3.62]}, {"from_charge": "−1", "to_charge": "0", "above_valence_edge_in_hse06_ev": {"mean": 0.72, "standard_deviation": 0.17, "sites": 6}, "below_conduction_edge_in_hse06_ev": {"mean": 4.55, "standard_deviation": 0.18, "sites": 6}, "above_valence_edge_by_site_in_hse06_ev": [0.74, 0.67, 1.01, 0.53, 0.58, 0.77]}], "u_by_charge_in_hse06_ev": {"0": {"mean": 0.05, "standard_deviation": 0.66, "sites": 6}}, "states_in_hse06": [{"charge": "+1", "sites_by_where_its_carriers_lie": {"on or beside the defect": 6}, "sites_where_it_is_the_lowest_of_the_charges_tried_somewhere_in_the_gap": 6, "sites_by_unpaired_electrons": {"0": 5, "2": 1}, "sites_by_element_with_most_spin": {"N": 1}, "sites_with_a_new_bond_between_anions": {"N–O": 5}, "spin_on_the_added_N_where_the_state_has_unpaired_electrons": {"mean": 1.81, "sites": 1}, "bonds_of_the_added_N": {"La": {"mean_number": 2.0, "mean_length_angstrom": 2.72}, "Al": {"mean_number": 1.5, "mean_length_angstrom": 1.93}, "O": {"mean_number": 0.8, "mean_length_angstrom": 1.52}}, "formation_energy_in_hse06_ev": {"mean": 3.54, "standard_deviation": 0.53, "sites": 6}, "formation_energy_in_r2scan_ev": {"mean": 4.35, "standard_deviation": 0.49, "sites": 6}}, {"charge": "0", "sites_by_where_its_carriers_lie": {"on or beside the defect": 6}, "sites_where_it_is_the_lowest_of_the_charges_tried_somewhere_in_the_gap": 3, "sites_by_unpaired_electrons": {"1": 6}, "sites_by_element_with_most_spin": {"N": 6}, "spin_on_the_added_N_where_the_state_has_unpaired_electrons": {"mean": 0.84, "standard_deviation": 0.04, "sites": 6}, "bonds_of_the_added_N": {"La": {"mean_number": 2.3, "mean_length_angstrom": 2.62}, "Al": {"mean_number": 1.7, "mean_length_angstrom": 1.92}}, "formation_energy_in_hse06_ev": {"mean": 5.47, "standard_deviation": 0.2, "sites": 6}, "formation_energy_in_r2scan_ev": {"mean": 5.4, "standard_deviation": 0.2, "sites": 6}}, {"charge": "−1", "sites_where_it_is_the_lowest_of_the_charges_tried_somewhere_in_the_gap": 6, "sites_by_unpaired_electrons": {"0": 6}, "bonds_of_the_added_N": {"La": {"mean_number": 2.5, "mean_length_angstrom": 2.54}, "Al": {"mean_number": 1.7, "mean_length_angstrom": 1.85}}, "formation_energy_in_hse06_ev": {"mean": 7.45, "standard_deviation": 0.29, "sites": 6}, "formation_energy_in_r2scan_ev": {"mean": 6.64, "standard_deviation": 0.27, "sites": 6}}], "film": {"cells": 6, "atoms_in_a_cell": {"Al": 21, "La": 21, "O": 63}, "atoms_of_all_its_cells_by_number_of_bonds_in_r2scan": {"Al": {"4": 109, "5": 17}, "La": {"5": 3, "6": 33, "7": 62, "8": 23, "9": 5}, "O": {"3": 127, "4": 239, "5": 12}}, "density_in_r2scan_rvv10_g_per_cm3": 4.96, "static_dielectric_constant_in_r2scan": 16.1, "electronic_dielectric_constant_in_r2scan": 3.51, "gap_in_hse06_ev": 5.27, "gap_in_r2scan_ev": 4.18, "cells_found_to_trap_one_hole_stably_with_nothing_added_in_hse06": "6 of 6", "level_of_that_hole_above_valence_edge_in_hse06_ev": {"mean": 0.91, "standard_deviation": 0.12, "sites": 6}, "cells_found_to_trap_one_electron_stably_with_nothing_added_in_hse06": "6 of 6", "level_of_that_electron_above_valence_edge_in_hse06_ev": {"mean": 4.81, "standard_deviation": 0.15, "sites": 6}}, "run_times": ["a batch of r²SCAN relaxations in our DFT code, 73 runs (105 atoms): 17 to 883 s each on 16 vCPUs (AMD EPYC).", "a batch of r²SCAN single points in our DFT code, 6 runs (105 atoms): 11 to 14 s each on 16 vCPUs (AMD EPYC).", "a batch of HSE06 relaxations in our DFT code, 34 runs (2 to 105 atoms): 13 to 1,106 s each on 16 vCPUs (AMD EPYC).", "a batch of HSE06 single points in our DFT code, 12 runs (105 atoms): 31 to 1,148 s each on 16 vCPUs (AMD EPYC)."]}